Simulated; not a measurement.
{"formula": "Ce7Ni3", "space_group": "P6_3mc", "property": "altermagnetism and spin splitting", "method": {"name": "r²SCAN", "program": "dft", "known_error": "Its classing of a given order agreed with a second analysis for all 137 antiferromagnets in our tests, and r²SCAN overstated the largest splitting by 40% in the one metal that we set against photoemission (Yang et al., arXiv:2405.12575)."}, "notes": ["The remaining notes are on the crystal's structure and ground state.", "r²SCAN leaves the 4f electron of trivalent Ce at the Fermi level, which can make an insulator a metal. A partly filled 4f shell has several states in r²SCAN, and a calculation can end in one that is up to 0.1 eV per atom above the lowest.", "r²SCAN can give a metal moments that are too large, or that the real one lacks, and can choose the wrong order."], "caution": "Some of these results are doubtful; see the notes after them.", "values": {"is_altermagnet": true, "largest_spin_moment_within_a_sphere_μB": 0.9, "wave_type": "g", "mean_splitting_in_the_top_1_eV_of_filled_states_eV": 0.012, "mean_splitting_in_the_bottom_1_eV_of_empty_states_eV": 0.005, "largest_splitting_in_those_filled_states_eV": 0.156, "largest_spin_polarisation_of_a_current_percent": 0, "is_clearly_below_other_sorts_of_order": false}, "structure": {"cell": {"a": 9.637, "c": 6.132}, "sites": [["Ce", "2b", "1/3", "2/3", 0], ["Ce", "6c", 0.1268, 0.8732, 0.2071], ["Ce", "6c", 0.4585, 0.5415, 0.4916], ["Ni", "6c", 0.1863, 0.8137, 0.7433]], "relaxed_in": "r²SCAN", "starting_structure": "a measured one from the Crystallography Open Database"}, "ground_state": {"method": "r²SCAN", "program": "dft", "energy_above_hull_meV_per_atom": 96, "magnetic_order": "antiferromagnetic", "kind_of_order_is_decided_in_this_method": false}, "notes_on_the_results": {"notes": ["Those differ slightly, which adds to the error of any difference between the runs, and can by itself fail a check.", "In the calculated order, spins are opposed in all of the Ce3–Ce3 pairs at 3.36 Å and in all of the Ce1–Ce3 pairs at 3.47 Å. An element's sites are numbered as they come in the structure. The real crystal's pattern can be another.", "It is an altermagnet, of g-wave type. No translation or inversion takes one spin's atoms to the other's, but a sixfold screw rotation does. So the two spins' bands are split, with a sign that changes across four surfaces through Γ. Of the orders that were searched, the best that isn't an altermagnet lies within 4 meV per Ce of it, which is too close to rank. An order that alternates from cell to cell is no altermagnet. For each of the 3 distinct ways to double the cell, the one that is most like this order was also run, with no atom moved from this order's own relaxed structure. The one that alternates across the (100) planes couldn't be compared, since a run failed or didn't keep the moments. So the altermagnet isn't ranked against other sorts of order.", "The splittings leave out spin–orbit coupling, and are between each band and the same band of the other spin at its k-point. A mean splitting is over a mesh of 251 k-points that is skewed to keep off the planes where symmetry allows no splitting. The largest splitting found in the top 1 eV of the filled states is 0.16 eV, between −1.03 and −0.87 eV from the Fermi level, at a point near k = (0.27, 0, 0.35). Bands are paired in order of energy, which understates a splitting where they cross. By its symmetry, a current is unpolarised in every direction. Here k is in the reciprocal axes of the conventional cell.", "The remaining notes are on the crystal's structure and ground state.", "Its volume ends 9% smaller than in the measured structure from which it began, which is beyond the usual error.", "The magnetic order is undecided, since the lowest states are too close to rank with confidence."]}, "run_times": {"this_property": ["r²SCAN single point with band energies (20 atoms, 200 k-points, bands at 125 k-points, spin-polarised): 4.7 min on 16 vCPUs (AMD EPYC).", "r²SCAN single point, 2 runs (spin-polarised): 51 s (20 atoms, 96 k-points) and 4.8 min (40 atoms, 48 k-points) on 16 vCPUs.", "r²SCAN single point, with its SCF unconverged, 2 runs (40 atoms, 48 k-points, spin-polarised): 59 to 87 min each on 16 vCPUs (AMD EPYC).", "r²SCAN single point, out of memory (40 atoms, 48 k-points, spin-polarised): 2 s on 16 vCPUs (AMD EPYC).", "r²SCAN single point (40 atoms, 48 k-points, spin-polarised): 39 min on 16 vCPUs (AMD EPYC).", "Together these used 52 vCPU-hours."]}}